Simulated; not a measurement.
{"material": "amorphous Zr₀.₆Sc₀.₄O₁.₈ on InAs", "family": "amorphous insulators on silicon, germanium and other cubic channels", "design": {"channel": "InAs", "host": "Zr", "guest": "Sc", "share": 0.4, "nitrogen": 0}, "what": "one periodic stack of amorphous Zr₀.₆Sc₀.₄O₁.₈ and InAs(001), with two interfaces", "formula": "In48Sc22Zr33As40O111", "method": "A stack is periodic, with two abrupt interfaces on InAs(001), and has no native oxide, interlayer, hydrogen or fixed charge. Both of the channel's faces end in In. The insulator has just enough extra anions to take the electrons of the faces' cut bonds. The insulator was melted and quenched between the faces by the learned potential PET-MAD, with every mass set to 25 u, under restraints that keep the channel whole, its back bonds free of anions, the anions apart and the film unpolarised. Then r²SCAN relaxed it for up to about eight steps at one k-point, with the channel's inner planes held, and lined up the two sides by the potentials at their atoms. The insulator's edges are medians over 6 cells of the glass alone, which PET-MAD quenched and r²SCAN relaxed. They are from PBE0 with 1/ε∞ of exact exchange, in one snapshot of PET-MAD's zero-point and 300 K vibrations. The channel's edges are HSE06's at r²SCAN's lattice, with the valence edge raised as spin–orbit coupling raises r²SCAN's. The code is our DFT code, but for the channel's lattice and spin–orbit shift and the glass's ε∞, which are VASP's.", "check_against_measurements": {"summary": "This method failed its check, against internal photoemission from one group on 12 channels and photoemission from seven groups on silicon. Between channels, a change in the insulator's conduction edge over the channel's valence edge was 0.68 eV off (root mean square), where 0.5 was allowed and predicting no change gives 0.70. A change of insulator was 0.69 eV off for electrons, against 0.64, and 0.87 for holes, against 0.92. Without silica, both were about twice as far off as predicting no change. Against internal photoemission, the conduction edges of insulators other than silica lay 0.5 eV too low on silicon, on average, and 0.5 eV too high on germanium. Barriers for holes were 0.7 eV too high on average, and Al₂O₃'s and HfO₂'s on silicon 0.9 to 2.3 eV too high. Nine of the alloy channels weren't compared, SiGe among them. The channel's gap, which the barrier for electrons subtracts, is unchecked, as are the density, the permittivity and the bonds.", "properties": {}}, "caveats": ["The potential feels no long-range field, and it sets where the ions near the interface end up, and so the interface's dipole. Melting eight pairs again in r²SCAN moved their mean barriers by up to 0.7 eV, and the standard errors leave that out.", "A stack has a gap if r²SCAN gives it over 0.3 eV at its one k-point. The others are averaged in, and the mean is unsound if they are the majority.", "By our own rule, a cell is partly crystallised if its cations' strongest Bragg peak is over half a perfect crystal's. Glassy ones have 0.15 to 0.4 of it, and some lie between.", "The hybrid's gaps of these glasses can miss those of real films by about 2 eV either way. Silica's is 9.9 eV against a measured 8.9 (Afanas'ev and Stesmans, 2000)."], "this_stack": {"electron_barrier_ev": 3.21, "hole_barrier_ev": 2.246, "r2scan_gap_at_one_k_point_ev": 1.276}, "mean_of_all_stacks": {"electron_barrier_ev": 3.135, "hole_barrier_ev": 2.322, "percent_with_a_gap": 100.0}, "partly_crystallised": false, "strongest_bragg_peak_of_the_cations": 0.236, "mean_atom_of_the_channel_faces": {"bonds_to_insulator_anions": 2.125, "bonds_to_insulator_cations": 0.125, "bonds_along_the_face": 0.0, "share_with_under_four_bonds": 0.062}, "largest_force_left_ev_angstrom": 0.189, "quench_ps": 13.8, "structure_from_learned_potential": {"lattice_angstrom": [[12.219, 0.0, 0.0], [0.0, 12.219, 0.0], [0.0, 0.0, 31.69]], "sites_fractional": [["In", 0.9746, 0.9793, 0.4834], ["In", 0.2859, 0.2764, 0.4851], ["In", 0.0379, 0.5201, 0.481], ["In", 0.2324, 0.7517, 0.4779], ["In", 0.5426, 0.0287, 0.4787], ["In", 0.757, 0.2423, 0.4831], ["In", 0.478, 0.4953, 0.4856], ["In", 0.7552, 0.7378, 0.483], ["As", 0.1422, 0.3752, 0.4345], ["As", 0.3885, 0.133, 0.435], ["As", 0.1189, 0.8856, 0.4316], ["As", 0.3758, 0.6335, 0.4354], ["As", 0.6272, 0.3817, 0.4408], ["As", 0.8832, 0.1282, 0.4337], ["As", 0.6295, 0.8688, 0.4352], ["As", 0.8834, 0.6177, 0.4352], ["In", 0.0084, 0.2559, 0.3861], ["In", 0.2565, 0.0085, 0.3859], ["In", 0.998, 0.7512, 0.3851], ["In", 0.2553, 0.5041, 0.3849], ["In", 0.5068, 0.2574, 0.3855], ["In", 0.7528, 0.9994, 0.3863], ["In", 0.5017, 0.7536, 0.3855], ["In", 0.7513, 0.4999, 0.3869], ["As", 0.125, 0.125, 0.3374], ["As", 0.375, 0.375, 0.3374], ["As", 0.125, 0.625, 0.3374], ["As", 0.375, 0.875, 0.3374], ["As", 0.625, 0.125, 0.3374], ["As", 0.875, 0.375, 0.3374], ["As", 0.625, 0.625, 0.3374], ["As", 0.875, 0.875, 0.3374], ["In", 0.0, 0.0, 0.2892], ["In", 0.25, 0.25, 0.2892], ["In", 0.0, 0.5, 0.2892], ["In", 0.25, 0.75, 0.2892], ["In", 0.5, 0.0, 0.2892], ["In", 0.75, 0.25, 0.2892], ["In", 0.5, 0.5, 0.2892], ["In", 0.75, 0.75, 0.2892], ["As", 0.125, 0.375, 0.241], ["As", 0.375, 0.125, 0.241], ["As", 0.125, 0.875, 0.241], ["As", 0.375, 0.625, 0.241], ["As", 0.625, 0.375, 0.241], ["As", 0.875, 0.125, 0.241], ["As", 0.625, 0.875, 0.241], ["As", 0.875, 0.625, 0.241], ["In", 0.0, 0.25, 0.1928], ["In", 0.25, 0.0, 0.1928], ["In", 0.0, 0.75, 0.1928], ["In", 0.25, 0.5, 0.1928], ["In", 0.5, 0.25, 0.1928], ["In", 0.75, 0.0, 0.1928], ["In", 0.5, 0.75, 0.1928], ["In", 0.75, 0.5, 0.1928], ["As", 0.125, 0.125, 0.1446], ["As", 0.375, 0.375, 0.1446], ["As", 0.125, 0.625, 0.1446], ["As", 0.375, 0.875, 0.1446], ["As", 0.625, 0.125, 0.1446], ["As", 0.875, 0.375, 0.1446], ["As", 0.625, 0.625, 0.1446], ["As", 0.875, 0.875, 0.1446], ["In", 0.9978, 0.003, 0.0978], ["In", 0.2624, 0.2398, 0.095], ["In", 0.9887, 0.5085, 0.0987], ["In", 0.244, 0.7641, 0.0956], ["In", 0.4949, 0.0029, 0.0936], ["In", 0.7401, 0.2613, 0.0953], ["In", 0.505, 0.4967, 0.0937], ["In", 0.7416, 0.7559, 0.0938], ["As", 0.1224, 0.3778, 0.0581], ["As", 0.3756, 0.1196, 0.0388], ["As", 0.122, 0.8928, 0.0461], ["As", 0.3849, 0.6455, 0.0506], ["As", 0.6368, 0.3908, 0.0399], ["As", 0.8696, 0.1257, 0.0496], ["As", 0.6094, 0.8723, 0.0422], ["As", 0.8678, 0.6271, 0.0447], ["In", 0.9879, 0.2716, 0.0116], ["In", 0.2321, 0.998, 0.9835], ["In", 0.0098, 0.745, 0.0032], ["In", 0.2303, 0.5284, 0.0182], ["In", 0.5323, 0.2363, 0.996], ["In", 0.7352, 0.0097, 0.0025], ["In", 0.4906, 0.734, 0.9847], ["In", 0.751, 0.5491, 0.9797], ["Zr", 0.3755, 0.4704, 0.5843], ["O", 0.7197, 0.9564, 0.5768], ["Zr", 0.0006, 0.8618, 0.8215], ["O", 0.6922, 0.58, 0.6159], ["O", 0.1322, 0.8432, 0.784], ["O", 0.9481, 0.3439, 0.9578], ["O", 0.598, 0.9279, 0.6445], ["O", 0.7623, 0.3822, 0.7876], ["Zr", 0.7182, 0.1268, 0.5754], ["Zr", 0.8681, 0.6197, 0.6066], ["O", 0.1462, 0.8036, 0.6204], ["Sc", 0.5975, 0.3935, 0.9017], ["Zr", 0.5211, 0.239, 0.6358], ["Zr", 0.7028, 0.0762, 0.9023], ["Zr", 0.5955, 0.6682, 0.577], ["O", 0.508, 0.9124, 0.7332], ["O", 0.7339, 0.4243, 0.9348], ["Zr", 0.2697, 0.8639, 0.8242], ["Sc", 0.4864, 0.7291, 0.774], ["Zr", 0.4241, 0.6487, 0.8726], ["O", 0.0507, 0.9923, 0.6523], ["O", 0.5574, 0.1108, 0.5966], ["Zr", 0.8313, 0.9916, 0.7486], ["O", 0.6797, 0.2491, 0.8894], ["O", 0.7224, 0.0272, 0.7007], ["O", 0.9717, 0.9853, 0.5499], ["O", 0.3613, 0.937, 0.6003], ["O", 0.3315, 0.954, 0.8734], ["Sc", 0.1892, 0.2921, 0.8475], ["O", 0.9366, 0.993, 0.8593], ["O", 0.1399, 0.644, 0.9847], ["O", 0.602, 0.4992, 0.7543], ["Zr", 0.1637, 0.7254, 0.7366], ["Sc", 0.0045, 0.0744, 0.6004], ["O", 0.2924, 0.1007, 0.9363], ["Zr", 0.4864, 0.9176, 0.8825], ["O", 0.3504, 0.8459, 0.6748], ["O", 0.8576, 0.1364, 0.919], ["O", 0.5263, 0.3012, 0.7727], ["O", 0.2842, 0.6291, 0.5916], ["O", 0.4726, 0.676, 0.71], ["Sc", 0.3956, 0.1935, 0.902], ["O", 0.0887, 0.5951, 0.8981], ["O", 0.8739, 0.8103, 0.6242], ["O", 0.3269, 0.5099, 0.8521], ["Zr", 0.2911, 0.9986, 0.5476], ["O", 0.8603, 0.5306, 0.8455], ["Zr", 0.121, 0.6861, 0.5743], ["Zr", 0.2258, 0.9398, 0.6438], ["Zr", 0.2072, 0.4376, 0.7591], ["O", 0.0495, 0.5816, 0.6142], ["O", 0.2654, 0.8463, 0.9558], ["O", 0.9074, 0.3133, 0.8569], ["Sc", 0.7295, 0.4259, 0.6414], ["Zr", 0.727, 0.8277, 0.8204], ["Zr", 0.3527, 0.445, 0.9266], ["O", 0.8953, 0.8994, 0.7017], ["O", 0.7531, 0.6999, 0.5499], ["Zr", 0.9352, 0.6439, 0.8816], ["O", 0.7115, 0.7817, 0.6913], ["Zr", 0.3929, 0.1695, 0.8001], ["Zr", 0.5309, 0.9275, 0.5867], ["Zr", 0.9508, 0.945, 0.9192], ["O", 0.2659, 0.7201, 0.8627], ["O", 0.084, 0.169, 0.8585], ["O", 0.4705, 0.2776, 0.848], ["O", 0.0199, 0.7969, 0.9378], ["O", 0.9154, 0.1331, 0.7064], ["O", 0.8274, 0.5784, 0.7657], ["O", 0.1886, 0.0544, 0.5966], ["Zr", 0.9828, 0.2956, 0.7113], ["Zr", 0.9269, 0.4187, 0.8007], ["Zr", 0.9349, 0.1525, 0.831], ["O", 0.1303, 0.9082, 0.8615], ["O", 0.8534, 0.8681, 0.4962], ["O", 0.4916, 0.7825, 0.9189], ["Zr", 0.6945, 0.5574, 0.8073], ["O", 0.2247, 0.8593, 0.5287], ["Zr", 0.8373, 0.6951, 0.7224], ["Sc", 0.8566, 0.8559, 0.56], ["Sc", 0.7161, 0.7577, 0.9154], ["O", 0.3732, 0.4779, 0.7541], ["O", 0.8382, 0.0904, 0.6222], ["O", 0.8254, 0.2358, 0.5441], ["O", 0.5637, 0.8098, 0.5466], ["O", 0.4475, 0.9973, 0.5305], ["O", 0.8351, 0.6512, 0.9332], ["O", 0.1883, 0.5985, 0.777], ["O", 0.5011, 0.743, 0.6228], ["O", 0.642, 0.6765, 0.9651], ["O", 0.7649, 0.1212, 0.8401], ["O", 0.143, 0.6331, 0.5113], ["Sc", 0.2201, 0.2281, 0.5942], ["O", 0.4785, 0.3127, 0.9375], ["Sc", 0.1888, 0.0528, 0.8885], ["O", 0.4991, 0.5622, 0.5465], ["O", 0.3253, 0.7944, 0.7631], ["O", 0.2944, 0.1544, 0.8518], ["O", 0.5275, 0.0732, 0.899], ["O", 0.4866, 0.3592, 0.5961], ["O", 0.3578, 0.4065, 0.5181], ["O", 0.9504, 0.2576, 0.7807], ["Sc", 0.0109, 0.8262, 0.6654], ["O", 0.5993, 0.1987, 0.6921], ["O", 0.266, 0.1723, 0.5364], ["O", 0.804, 0.3326, 0.6934], ["O", 0.1081, 0.4284, 0.8224], ["O", 0.978, 0.0269, 0.7789], ["Sc", 0.552, 0.809, 0.6831], ["O", 0.2687, 0.3237, 0.9002], ["O", 0.6615, 0.9125, 0.8743], ["O", 0.2478, 0.049, 0.6923], ["O", 0.3083, 0.0058, 0.7899], ["O", 0.0566, 0.224, 0.5877], ["O", 0.119, 0.1973, 0.7164], ["O", 0.0299, 0.6986, 0.8312], ["O", 0.0276, 0.4322, 0.7454], ["O", 0.4089, 0.1248, 0.7351], ["O", 0.6864, 0.6854, 0.8583], ["Zr", 0.1916, 0.7208, 0.9303], ["O", 0.321, 0.6153, 0.9304], ["Sc", 0.5897, 0.074, 0.7428], ["O", 0.227, 0.3826, 0.6996], ["O", 0.3495, 0.2163, 0.6438], ["O", 0.8528, 0.6049, 0.6698], ["Zr", 0.6425, 0.2379, 0.8218], ["Sc", 0.9404, 0.3376, 0.5716], ["Zr", 0.3446, 0.6833, 0.6482], ["O", 0.694, 0.9569, 0.7809], ["O", 0.8535, 0.4551, 0.6], ["O", 0.4554, 0.8116, 0.8324], ["O", 0.9894, 0.4182, 0.5258], ["O", 0.4106, 0.5309, 0.6461], ["O", 0.0067, 0.7132, 0.7154], ["O", 0.9649, 0.7188, 0.5612], ["Sc", 0.4791, 0.513, 0.7077], ["O", 0.7899, 0.9341, 0.9434], ["O", 0.4971, 0.6031, 0.8161], ["O", 0.8634, 0.8315, 0.7811], ["O", 0.3219, 0.4222, 0.9846], ["O", 0.542, 0.1018, 0.8067], ["Sc", 0.1686, 0.5843, 0.8417], ["O", 0.2321, 0.3961, 0.6019], ["O", 0.0252, 0.3634, 0.6566], ["Sc", 0.1439, 0.4685, 0.6512], ["O", 0.2745, 0.2974, 0.7872], ["Sc", 0.2832, 0.2142, 0.7022], ["O", 0.6982, 0.2629, 0.62], ["Sc", 0.4584, 0.4356, 0.8082], ["Zr", 0.3485, 0.9497, 0.7315], ["Zr", 0.8433, 0.3007, 0.9144], ["O", 0.8662, 0.8015, 0.8691], ["Sc", 0.7632, 0.9137, 0.654], ["O", 0.0805, 0.024, 0.9406], ["Sc", 0.065, 0.0439, 0.7149], ["O", 0.4984, 0.5242, 0.9063], ["O", 0.1491, 0.8744, 0.703], ["Zr", 0.6603, 0.3416, 0.7347], ["O", 0.589, 0.4065, 0.6783], ["O", 0.6564, 0.123, 0.5113], ["Sc", 0.7696, 0.1714, 0.674], ["O", 0.6534, 0.1275, 0.9665], ["O", 0.2194, 0.6294, 0.6855], ["O", 0.7083, 0.1866, 0.7617], ["O", 0.6569, 0.722, 0.7783], ["O", 0.617, 0.4275, 0.8396]]}, "structure_after_r2scan": {"lattice_angstrom": [[12.219, 0.0, 0.0], [0.0, 12.219, 0.0], [0.0, 0.0, 31.69]], "sites_fractional": [["In", 0.9688, 0.9677, 0.4832], ["In", 0.2784, 0.257, 0.4873], ["In", 0.0212, 0.5056, 0.4826], ["In", 0.2249, 0.7352, 0.4788], ["In", 0.5322, 0.0268, 0.477], ["In", 0.7488, 0.2375, 0.4823], ["In", 0.4698, 0.4809, 0.4872], ["In", 0.7445, 0.7294, 0.4816], ["As", 0.1346, 0.3648, 0.4375], ["As", 0.3827, 0.1301, 0.4329], ["As", 0.1188, 0.878, 0.4328], ["As", 0.3735, 0.6239, 0.4366], ["As", 0.6234, 0.3789, 0.4405], ["As", 0.8788, 0.1212, 0.4345], ["As", 0.6247, 0.8663, 0.4352], ["As", 0.8776, 0.6115, 0.4346], ["In", 0.0033, 0.2506, 0.3868], ["In", 0.2512, 0.002, 0.386], ["In", 0.9948, 0.7472, 0.3859], ["In", 0.2487, 0.4966, 0.3868], ["In", 0.5051, 0.2561, 0.3855], ["In", 0.7493, 0.9958, 0.3864], ["In", 0.4974, 0.749, 0.386], ["In", 0.7476, 0.4964, 0.3862], ["As", 0.125, 0.125, 0.3374], ["As", 0.375, 0.375, 0.3374], ["As", 0.125, 0.625, 0.3374], ["As", 0.375, 0.875, 0.3374], ["As", 0.625, 0.125, 0.3374], ["As", 0.875, 0.375, 0.3374], ["As", 0.625, 0.625, 0.3374], ["As", 0.875, 0.875, 0.3374], ["In", 0.0, 0.0, 0.2892], ["In", 0.25, 0.25, 0.2892], ["In", 0.0, 0.5, 0.2892], ["In", 0.25, 0.75, 0.2892], ["In", 0.5, 0.0, 0.2892], ["In", 0.75, 0.25, 0.2892], ["In", 0.5, 0.5, 0.2892], ["In", 0.75, 0.75, 0.2892], ["As", 0.125, 0.375, 0.241], ["As", 0.375, 0.125, 0.241], ["As", 0.125, 0.875, 0.241], ["As", 0.375, 0.625, 0.241], ["As", 0.625, 0.375, 0.241], ["As", 0.875, 0.125, 0.241], ["As", 0.625, 0.875, 0.241], ["As", 0.875, 0.625, 0.241], ["In", 0.0, 0.25, 0.1928], ["In", 0.25, 0.0, 0.1928], ["In", 0.0, 0.75, 0.1928], ["In", 0.25, 0.5, 0.1928], ["In", 0.5, 0.25, 0.1928], ["In", 0.75, 0.0, 0.1928], ["In", 0.5, 0.75, 0.1928], ["In", 0.75, 0.5, 0.1928], ["As", 0.125, 0.125, 0.1446], ["As", 0.375, 0.375, 0.1446], ["As", 0.125, 0.625, 0.1446], ["As", 0.375, 0.875, 0.1446], ["As", 0.625, 0.125, 0.1446], ["As", 0.875, 0.375, 0.1446], ["As", 0.625, 0.625, 0.1446], ["As", 0.875, 0.875, 0.1446], ["In", 0.9991, 0.001, 0.0976], ["In", 0.2653, 0.2367, 0.095], ["In", 0.9881, 0.5076, 0.0981], ["In", 0.2455, 0.7604, 0.0957], ["In", 0.5006, 0.9976, 0.0931], ["In", 0.7453, 0.2556, 0.0946], ["In", 0.5066, 0.4939, 0.0933], ["In", 0.7421, 0.7561, 0.0937], ["As", 0.1217, 0.3728, 0.0592], ["As", 0.3728, 0.1106, 0.0397], ["As", 0.1175, 0.8801, 0.0469], ["As", 0.3854, 0.6407, 0.0507], ["As", 0.6337, 0.38, 0.0398], ["As", 0.871, 0.1185, 0.0483], ["As", 0.6025, 0.8563, 0.0434], ["As", 0.8602, 0.617, 0.0448], ["In", 0.9953, 0.2619, 0.0113], ["In", 0.2292, 0.9769, 0.9851], ["In", 0.0068, 0.7279, 0.0041], ["In", 0.2302, 0.5205, 0.0185], ["In", 0.5304, 0.221, 0.9967], ["In", 0.7288, 0.9953, 0.0058], ["In", 0.4536, 0.6791, 0.9732], ["In", 0.7396, 0.5268, 0.9808], ["Zr", 0.3682, 0.4405, 0.5853], ["O", 0.7012, 0.9473, 0.5635], ["Zr", 0.9935, 0.8314, 0.8242], ["O", 0.7044, 0.5492, 0.6143], ["O", 0.1254, 0.8172, 0.7866], ["O", 0.9464, 0.3246, 0.957], ["O", 0.598, 0.8722, 0.6367], ["O", 0.7546, 0.349, 0.7882], ["Zr", 0.7086, 0.114, 0.5726], ["Zr", 0.8777, 0.5777, 0.6063], ["O", 0.1495, 0.7635, 0.6234], ["Sc", 0.5943, 0.369, 0.902], ["Zr", 0.5094, 0.2125, 0.6379], ["Zr", 0.6982, 0.0495, 0.905], ["Zr", 0.5927, 0.6419, 0.5789], ["O", 0.502, 0.8785, 0.7322], ["O", 0.7288, 0.3978, 0.9362], ["Zr", 0.2636, 0.8342, 0.8248], ["Sc", 0.4823, 0.7014, 0.7729], ["Zr", 0.4238, 0.6237, 0.8701], ["O", 0.0473, 0.9591, 0.6539], ["O", 0.5507, 0.0886, 0.5975], ["Zr", 0.8224, 0.9663, 0.7501], ["O", 0.6758, 0.223, 0.8903], ["O", 0.7115, 0.9944, 0.7007], ["O", 0.9626, 0.9667, 0.5486], ["O", 0.3607, 0.9176, 0.6007], ["O", 0.3273, 0.9241, 0.874], ["Sc", 0.1831, 0.2607, 0.8498], ["O", 0.9319, 0.9608, 0.863], ["O", 0.1379, 0.6318, 0.9841], ["O", 0.591, 0.4617, 0.7553], ["Zr", 0.1555, 0.6935, 0.7392], ["Sc", 0.9897, 0.0398, 0.6024], ["O", 0.2922, 0.0738, 0.9376], ["Zr", 0.4844, 0.8949, 0.8793], ["O", 0.3469, 0.8122, 0.6743], ["O", 0.8576, 0.1119, 0.9202], ["O", 0.5202, 0.2651, 0.7741], ["O", 0.281, 0.5976, 0.5902], ["O", 0.4624, 0.6415, 0.7125], ["Sc", 0.3927, 0.1687, 0.9034], ["O", 0.0796, 0.5748, 0.9003], ["O", 0.8777, 0.841, 0.6206], ["O", 0.3205, 0.4844, 0.8575], ["Zr", 0.2841, 0.9722, 0.5488], ["O", 0.8496, 0.5014, 0.845], ["Zr", 0.1193, 0.6547, 0.5746], ["Zr", 0.2195, 0.9073, 0.644], ["Zr", 0.1994, 0.4046, 0.7615], ["O", 0.0564, 0.5388, 0.6115], ["O", 0.263, 0.8254, 0.9561], ["O", 0.9039, 0.2838, 0.858], ["Sc", 0.7143, 0.3902, 0.6402], ["Zr", 0.7194, 0.7957, 0.8223], ["Zr", 0.3483, 0.4225, 0.9254], ["O", 0.8867, 0.8636, 0.7052], ["O", 0.7418, 0.6911, 0.5474], ["Zr", 0.9227, 0.6141, 0.8817], ["O", 0.7001, 0.7452, 0.694], ["Zr", 0.3863, 0.1372, 0.8014], ["Zr", 0.5321, 0.9151, 0.5808], ["Zr", 0.9457, 0.9343, 0.9241], ["O", 0.2621, 0.6911, 0.8632], ["O", 0.0797, 0.1348, 0.8601], ["O", 0.4662, 0.2472, 0.8492], ["O", 0.0128, 0.7834, 0.9403], ["O", 0.9054, 0.0972, 0.7071], ["O", 0.8191, 0.5455, 0.7629], ["O", 0.1795, 0.0235, 0.5975], ["Zr", 0.9768, 0.2585, 0.7127], ["Zr", 0.9195, 0.3837, 0.8017], ["Zr", 0.9297, 0.1198, 0.8332], ["O", 0.1267, 0.8711, 0.8662], ["O", 0.8616, 0.8429, 0.4942], ["O", 0.493, 0.757, 0.9147], ["Zr", 0.6873, 0.5244, 0.8055], ["O", 0.2172, 0.8312, 0.5324], ["Zr", 0.8315, 0.6818, 0.7293], ["Sc", 0.8474, 0.8355, 0.5587], ["Sc", 0.6931, 0.7252, 0.9157], ["O", 0.3649, 0.4441, 0.7564], ["O", 0.8266, 0.0747, 0.619], ["O", 0.8147, 0.2277, 0.5433], ["O", 0.5389, 0.7768, 0.5502], ["O", 0.4381, 0.9767, 0.527], ["O", 0.8205, 0.6269, 0.9335], ["O", 0.1842, 0.5657, 0.7796], ["O", 0.4927, 0.6749, 0.6288], ["O", 0.6215, 0.6468, 0.9668], ["O", 0.7595, 0.0906, 0.8425], ["O", 0.1329, 0.6159, 0.5104], ["Sc", 0.2058, 0.1951, 0.5949], ["O", 0.473, 0.2925, 0.9382], ["Sc", 0.1881, 0.0218, 0.8903], ["O", 0.5011, 0.5319, 0.549], ["O", 0.3182, 0.765, 0.7641], ["O", 0.2906, 0.1244, 0.8542], ["O", 0.525, 0.0461, 0.9013], ["O", 0.4828, 0.3339, 0.5982], ["O", 0.3524, 0.3866, 0.5187], ["O", 0.9418, 0.2227, 0.7823], ["Sc", 0.9973, 0.7873, 0.6651], ["O", 0.5927, 0.1668, 0.6931], ["O", 0.2567, 0.1467, 0.5368], ["O", 0.7946, 0.2993, 0.6939], ["O", 0.1022, 0.3978, 0.8252], ["O", 0.9675, 0.9941, 0.7821], ["Sc", 0.5381, 0.7703, 0.6807], ["O", 0.2652, 0.2958, 0.9019], ["O", 0.6594, 0.8842, 0.8763], ["O", 0.2423, 0.0133, 0.6934], ["O", 0.3029, 0.9755, 0.7909], ["O", 0.0436, 0.1919, 0.5871], ["O", 0.111, 0.158, 0.7195], ["O", 0.0232, 0.668, 0.8326], ["O", 0.0214, 0.395, 0.7476], ["O", 0.4032, 0.0918, 0.7364], ["O", 0.6661, 0.6549, 0.8593], ["Zr", 0.1823, 0.7089, 0.9278], ["O", 0.3253, 0.6046, 0.9339], ["Sc", 0.5809, 0.0404, 0.7438], ["O", 0.2249, 0.3446, 0.7028], ["O", 0.3411, 0.1853, 0.6455], ["O", 0.8844, 0.6462, 0.6621], ["Zr", 0.6365, 0.2056, 0.8233], ["Sc", 0.9364, 0.3141, 0.573], ["Zr", 0.3284, 0.6498, 0.6488], ["O", 0.6874, 0.9257, 0.7821], ["O", 0.8609, 0.4122, 0.6135], ["O", 0.4519, 0.7841, 0.8307], ["O", 0.9604, 0.4281, 0.5329], ["O", 0.3768, 0.4881, 0.6504], ["O", 0.9993, 0.6838, 0.7254], ["O", 0.959, 0.6934, 0.5683], ["Sc", 0.4641, 0.4787, 0.7083], ["O", 0.7839, 0.9214, 0.9468], ["O", 0.487, 0.5727, 0.814], ["O", 0.8557, 0.799, 0.7821], ["O", 0.3157, 0.4114, 0.984], ["O", 0.5337, 0.0664, 0.8094], ["Sc", 0.16, 0.5545, 0.8436], ["O", 0.227, 0.3604, 0.6004], ["O", 0.0331, 0.3252, 0.6602], ["Sc", 0.1501, 0.4325, 0.6528], ["O", 0.2689, 0.2671, 0.7906], ["Sc", 0.2748, 0.179, 0.7038], ["O", 0.6856, 0.2377, 0.6202], ["Sc", 0.4548, 0.4015, 0.8077], ["Zr", 0.3422, 0.9165, 0.7322], ["Zr", 0.8392, 0.2762, 0.9153], ["O", 0.8525, 0.7651, 0.8658], ["Sc", 0.7549, 0.8742, 0.6591], ["O", 0.0792, 0.0074, 0.9442], ["Sc", 0.0592, 0.0034, 0.7159], ["O", 0.4953, 0.5021, 0.9071], ["O", 0.1414, 0.8391, 0.7034], ["Zr", 0.6528, 0.3066, 0.735], ["O", 0.5763, 0.3734, 0.6791], ["O", 0.6389, 0.1273, 0.5097], ["Sc", 0.7616, 0.1392, 0.673], ["O", 0.6507, 0.1133, 0.9685], ["O", 0.2057, 0.5953, 0.6881], ["O", 0.7011, 0.1506, 0.7633], ["O", 0.6558, 0.689, 0.7785], ["O", 0.6097, 0.3988, 0.8399]]}, "definitions": "The barrier for holes is the channel's valence edge less the insulator's, and that for electrons is the insulator's conduction edge less the channel's. By our own rule, the glass's valence edge passes over one filled level for every 20 anions, which in oxides usually puts it 0.2 to 0.7 eV under the highest, and with nitrogen can put it further. Its conduction edge passes over up to as many empty levels that are spread over fewer than ten atoms.", "run_times": ["r²SCAN and HSE06 on the channel's crystal in our DFT code (8 atoms): 52 s on 16 vCPUs (AMD EPYC).", "melt, quench and vibrations of the glass with PET-MAD, 6 runs (98 atoms): 1,811 to 2,428 s each on 4 vCPUs (AMD EPYC).", "r²SCAN relaxation of the glass in our DFT code, 6 runs (98 atoms): 125 to 551 s each on 16 vCPUs (AMD EPYC, Intel Xeon).", "levels of the glass in our DFT code, once with HSE06 and twice with dielectric-dependent PBE0, 6 runs (98 atoms): 196 to 336 s each on 16 vCPUs (AMD EPYC, Intel Xeon).", "melt and quench of the insulator on the channel with PET-MAD, 10 runs (254 atoms): 724 to 1,426 s each on 16 vCPUs (AMD EPYC, Intel Xeon).", "r²SCAN relaxation of the stack in our DFT code, 10 runs (254 atoms): 342 to 1,064 s each on 16 vCPUs (AMD EPYC, Intel Xeon)."]}